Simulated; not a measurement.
{"formula": "ZrPt2Cu2", "space_group": "C2/m", "property": "relaxed structure and formation energy", "method": {"name": "r²SCAN", "program": "our DFT code", "known_error": "On alloys and other crystals with few anions or none in our tests, it missed measured formation enthalpies by 0.05 eV per atom and volumes by 1.5% on average. Its competing phases and elements may have used any of our builds. Put on one zero, their energies agreed within 0.13 meV per atom in nine of ten, but about one magnetic run in fifty ended in another state."}, "notes": ["A learned potential took the relaxation's first steps, and DFT finished it. No distortion of lower symmetry was looked for, except any that an order of spins or orbitals brings, so the crystal may be unstable against one.", "The values with spin–orbit coupling rest on a further run, with no atom moved. All the others leave it out. In our tests on six compounds, our DFT code and VASP differed by 0.01 eV per atom on average in the coupling's effect on the formation energy.", "The hull is built from a list of measured and predicted phases of these elements, in the same method. Most of those were relaxed by a learned potential and then loosely by DFT, which in a few left the potential's cell as it was.", "In our tests the cohesive energies of 22 transition metals missed by 0.4 eV per atom on average, and a compound carries its elements' errors in proportion.", "The states at the Fermi level are averaged over about 0.1 eV.", "The formation energy is relative to ω-Zr (lower in r²SCAN than its usual form), fcc Pt and fcc Cu.", "Our list of phases has no other structure of this formula, so none was compared."], "structure": {"cell": {"a": 8.638, "b": 3.953, "c": 6.071, "beta": 133.77}, "sites": [["Zr", "2a", 0, 0, 0], ["Pt", "4i", 0.2057, 0, 0.6214], ["Cu", "4i", 0.4087, 0, 0.2222]], "relaxed_in": "r²SCAN", "before_relaxation": {"source": "a calculated one from the Alexandria database", "space_group": "C2/m", "cell": {"a": 8.704, "b": 3.999, "c": 6.115, "beta": 133.64}, "sites": [["Zr", "2a", 0, 0, 0], ["Pt", "4i", 0.2057, 0, 0.6209], ["Cu", "4i", 0.4081, 0, 0.2206]]}}, "values": {"formation_energy_eV_per_atom": -0.617, "energy_above_hull_meV_per_atom": 102, "cohesive_energy_eV_per_atom": 5.58, "band_gap_eV": 0.0, "states_at_fermi_level_per_eV_per_atom": 0.46, "unenhanced_sommerfeld_coefficient_mJ_per_K2_per_mol_of_atoms": 1.08, "density_g_per_cm3": 13.5, "volume_Å3_per_atom": 14.97, "magnetic_order": "none", "formation_energy_with_spin_orbit_eV_per_atom": -0.6, "band_gap_with_spin_orbit_eV": 0.0, "states_at_fermi_level_with_spin_orbit_per_eV_per_atom": 0.47, "dimensions_of_bonding": 3, "is_polar": false, "nearest_neighbours_Å": {"Cu–Cu": 2.55, "Pt–Cu": 2.66, "Zr–Pt": 2.75}, "neighbours": {"Zr": "6 Pt (4 at 2.75 and 2 at 2.85 Å) and 6 Cu (2 at 2.77 and 4 at 2.80 Å) [cuboctahedron]", "Pt": "6 Cu at 2.66 to 2.79 Å, 3 Pt (1 at 2.75 and 2 at 2.87 Å) and 3 Zr (2 at 2.75 and 1 at 2.85 Å) [cuboctahedron]", "Cu": "3 Cu (1 at 2.55 and 2 at 2.91 Å), 6 Pt at 2.66 to 2.79 Å and 3 Zr (1 at 2.77 and 2 at 2.80 Å) [cuboctahedron]"}, "shortest_distances_of_other_pairs_Å": {"Zr–Zr": 3.95}, "lowest_mixture_of_other_formulas": [{"formula": "ZrPt2Cu", "space_group": "Pmmn", "share_of_atoms": 0.8, "formation_energy_eV_per_atom": -0.899, "structure_is_from": "Alexandria"}, {"formula": "Cu", "share_of_atoms": 0.2}], "energy_above_that_mixture_meV_per_atom": 102}, "notes_on_the_results": {"notes": ["No lower state came from starting with parallel or opposed spins."]}, "run_times": {"relaxation_and_ground_state": ["The learned potential PET-MAD, first guess at the structure, which DFT may not use (5 atoms): 14 s on 4 vCPUs (AMD EPYC).", "Our DFT code, r²SCAN single point, 9 runs (5 atoms): from 7 s (486 k-points, light settings) to 22 s (1,215 k-points) on 4 vCPUs, summing to 1.8 min.", "Our DFT code, r²SCAN single point, 4 runs (10 atoms, spin-polarised, light settings): from 7 s (243 k-points) to 10 s (240 k-points) on 16 vCPUs, summing to 35 s.", "Our DFT code, r²SCAN relaxation, 2 runs (5 atoms): 9 s (500 k-points, 6 steps) and 10 s (1,215 k-points, 5 steps) on 16 vCPUs (AMD EPYC).", "Our DFT code, r²SCAN single point with band energies (5 atoms, 640 k-points, bands at 807 k-points): 10 s on 16 vCPUs (AMD EPYC).", "Our DFT code, r²SCAN single point with density of states (5 atoms, 300 k-points, 2,400-point k-mesh for the density of states): 4 s on 16 vCPUs (AMD EPYC).", "Our DFT code, r²SCAN+SOC single point with density of states (5 atoms, 300 k-points, 2,400-point k-mesh for the density of states): 22 s on 16 vCPUs (AMD EPYC).", "Together these used 32 vCPU-minutes."]}}